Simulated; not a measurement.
{"formula": "PdNb2O6", "space_group": "C2/c", "property": "electric field gradients and quadrupole couplings", "method": {"name": "r²SCAN", "program": "dft", "known_error": "In our tests on 74 crystals, 83 quadrupole couplings of various elements lay typically 10% from the measured ones, and within 25% four times in five, though small ones can be far off."}, "notes": ["The gradients are for atoms at rest. Vzz is the tensor's principal value of largest size. A coupling is the size of eQVzz/h, for the isotope's tabulated quadrupole moment Q (Stone, IAEA, INDC(NDS)-0833, 2021). A site's number counts its element's sites in the structure's order.", "The remaining notes are on the crystal's structure and ground state.", "In our tests on compounds of Rh, Ir, Pd, Pt or Au with oxygen or a halogen, the gap in r²SCAN was typically 30 to 50% narrower than HSE06's, which may itself be too wide."], "values": {"sites": {"Pd": {"Vzz_1e21_V_per_m2": null}, "Nb": {"Vzz_1e21_V_per_m2": 4.74, "asymmetry": 0.63, "Vzz_axis": "at 43° to its shortest bond (to O)", "isotope": "93Nb", "quadrupole_coupling_size_MHz": 36.7, "highest_NQR_line_MHz": 5.91}, "O1": {"Vzz_1e21_V_per_m2": -7.2, "asymmetry": 0.15, "isotope": "17O", "quadrupole_coupling_size_MHz": 4.46, "highest_NQR_line_MHz": 1.33}, "O2": {"Vzz_1e21_V_per_m2": 1.63, "asymmetry": 0.18, "isotope": "17O", "quadrupole_coupling_size_MHz": 1.01, "highest_NQR_line_MHz": 0.301}, "O3": {"Vzz_1e21_V_per_m2": -3.6, "asymmetry": 0.5, "isotope": "17O", "quadrupole_coupling_size_MHz": 2.23, "highest_NQR_line_MHz": 0.639}}}, "structure": {"cell": {"a": 17.604, "b": 4.683, "c": 5.786, "beta": 99.63}, "sites": [["Pd", "4e", 0, -0.0001, 0.25], ["Nb", "8f", 0.1712, 0.2503, 0.1371], ["O", "8f", 0.0797, 0.0278, 0.0387], ["O", "8f", 0.1405, 0.487, 0.3521], ["O", "8f", 0.2243, 0.0362, 0.8543]], "relaxed_in": "r²SCAN", "starting_structure": "a calculated one from the Open Quantum Materials Database"}, "ground_state": {"method": "r²SCAN", "program": "dft", "energy_above_hull_meV_per_atom": 67, "magnetic_order": "none"}, "notes_on_the_results": {"notes": ["In 10²¹ V/m², Vzz comes out as −22.3 (asymmetry 0.03) at Pd. That isn't given as a value, since it's what is left of large parts that cancel, on which our codes have disagreed.", "By Löwdin's projections, Nb's d orbitals hold 3.01 electrons, and dxy + dx²−y² − (dxz + dyz)/2 − dz² is +0.05, with z along the axis of Vzz. These counts move charge from anions to cations, so they compare only between sites with like neighbours, and to about 0.03 electron. A positive imbalance makes Vzz more positive, but uneven p orbitals, which aren't counted, often outweigh it."]}, "run_times": {"this_property": ["r²SCAN single point with electric field gradients (18 atoms, 196 k-points): 9 s on 16 vCPUs (AMD EPYC).", "r²SCAN single point (18 atoms, 196 k-points): 13 s on 16 vCPUs (AMD EPYC).", "Together these used 5.9 vCPU-minutes."]}}